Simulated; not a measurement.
{"formula": "CoNi7", "space_group": "Fm-3m", "property": "plasma frequency and Fermi velocity", "method": {"name": "r²SCAN", "program": "The DFT code and BoltzTraP2 26.3.1", "known_error": "In our tests on 28 metals, its plasma frequencies missed the measured ones by 13% in the median and were mostly too high, most of all in the magnets Fe and FeSn, at 1.7 and 2.6 times the measured."}, "notes": ["BoltzTraP2 interpolated the bands from 1330 irreducible k-points. The sums over the Fermi surface are at 300 K, without spin–orbit coupling. The plasma frequency is Drude's, unscreened. All electrons are taken to have one mean free path λ, which isn't calculated. Correlations that make electrons heavier are left out.", "These are the figures of the magnetic order that is given, and can change much with that order.", "The remaining notes are on the crystal's structure and ground state.", "r²SCAN puts the magnetic metals Cr, Fe and Co too low in energy beside many of their compounds, so one that has been made can seem unstable, most of all where that element is among its competing phases.", "r²SCAN can give a metal moments that are too large, or that the real one lacks, and can choose the wrong order."], "structure": {"cell": {"a": 6.967}, "sites": [["Co", "4a", 0, 0, 0], ["Ni", "4b", 0.5, 0.5, 0.5], ["Ni", "24d", 0, 0.25, 0.25]], "relaxed_in": "r²SCAN", "starting_structure": "a calculated one from the Alexandria database"}, "values": {"plasma_frequency_eV": 6.74, "rms_fermi_velocity_1e5_m_per_s": 4.32, "resistivity_times_mean_free_path_1e-16_ohm_m2": 6.19, "spin_polarisation_of_current_percent": 50}, "ground_state": {"method": "r²SCAN", "program": "dft", "energy_above_hull_meV_per_atom": 11, "magnetic_order": "ferromagnetic"}, "notes_on_the_results": {"notes": ["The mean plasma frequency is 5.84 eV for the majority spin and 3.37 eV for the minority spin, which add in squares. In these sums the two spins have 0.14 and 0.84 states per eV and atom, with root-mean-square velocities of 9.90 and 2.33 × 10⁵ m/s. With one relaxation time, the current's spin polarisation is 50%, in favour of the majority spin."]}, "run_times": {"this_property": ["r²SCAN single point with band energies, 2 runs (8 atoms, 1,024 k-points, spin-polarised): 21 s (bands at 45 k-points) and 25 s (bands at 84 k-points) on 4 vCPUs (AMD EPYC).", "r²SCAN single point with band energies, 10 runs (8 atoms, 1,024 k-points, spin-polarised): from 10 s (bands at 220 k-points) to 24 s (bands at 444 k-points) on 16 vCPUs (AMD EPYC), summing to 2.8 min.", "BoltzTraP2, band interpolation and Boltzmann transport, 5 runs (8 atoms, 19 bands): from 39 s (84 irreducible k-points) to 83 s (1,330 irreducible k-points) on 4 vCPUs (AMD EPYC), summing to 4.2 min.", "Together these used 65 vCPU-minutes."]}}